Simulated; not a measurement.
{"material": "amorphous Si₇₅N₂₅ at 2.549 g/cm³", "nominal_atomic_percent": {"N": 25.0, "Si": 75.0}, "how_its_cells_were_made": "Learned potentials (NEPs) cooled 6 melts of about 100 atoms (starting temperature 2700 to 3300 K) at 4.8 to 89 K/ps, at the stated density. Of several coolings of each, the amorphous one of lowest energy was annealed by the learned potential PET-MAD. The amorphous ones were 6 from NEP89. VASP, in r²SCAN+rVV10 without spin, then relaxed each glass's atoms at 0 K. Springs hindered gas molecules from forming while it was hot. The density is an input. So fast a quench leaves far more dangling bonds than a real film has, and the composition may really crystallise or unmix.", "cell": "Number 2 of 6. One cell's values scatter about the glass's.", "atoms_in_the_cell": {"N": 26, "Si": 77}, "structure": {"method": "A learned potential's quench, last relaxed in r²SCAN+rVV10 by our DFT code.", "cubic_cell_side_angstrom": 11.807, "positions_angstrom": {"N": [[11.81, 0.28, 8.89], [10.94, 9.57, 9.82], [7.86, 9.39, 1.69], [1.38, 7.87, 9.38], [11.0, 1.5, 6.49], [7.61, 6.81, 2.52], [11.64, 9.52, 2.84], [0.66, 8.61, 0.29], [6.25, 7.39, 0.26], [6.27, 10.11, 11.32], [9.72, 11.0, 7.56], [10.02, 7.71, 1.4], [8.6, 8.53, 11.0], [1.9, 9.7, 4.78], [9.39, 11.14, 3.12], [7.9, 0.33, 0.8], [8.5, 5.77, 11.8], [0.61, 9.76, 7.48], [9.36, 8.63, 4.08], [10.24, 10.42, 0.53], [1.67, 0.18, 6.49], [10.8, 6.91, 10.51], [5.92, 0.84, 10.44], [8.49, 11.22, 10.06], [6.04, 4.81, 1.36], [11.15, 10.75, 5.24]], "Si": [[8.63, 0.44, 4.25], [4.83, 0.36, 9.06], [5.11, 1.85, 2.69], [6.68, 2.35, 5.92], [4.97, 9.12, 3.37], [3.29, 0.55, 1.81], [11.53, 11.79, 0.41], [11.19, 10.53, 8.43], [6.35, 0.64, 4.31], [6.15, 7.12, 3.49], [6.26, 10.91, 7.55], [7.09, 11.6, 11.11], [2.03, 9.15, 8.39], [3.79, 2.54, 8.36], [2.09, 8.34, 1.39], [9.6, 3.92, 4.66], [8.74, 10.86, 1.6], [1.83, 6.15, 9.13], [3.77, 8.03, 7.16], [9.51, 9.94, 10.67], [4.81, 5.42, 2.55], [11.4, 1.24, 10.26], [2.07, 0.25, 11.6], [3.3, 5.75, 7.31], [4.91, 7.45, 10.91], [8.5, 2.03, 1.11], [8.11, 2.3, 7.81], [9.96, 2.9, 11.21], [0.91, 10.5, 5.94], [10.18, 6.04, 9.05], [5.82, 2.52, 10.94], [6.01, 7.45, 5.74], [1.18, 8.63, 3.55], [4.37, 2.69, 6.1], [4.54, 9.72, 11.35], [6.9, 3.77, 9.3], [1.45, 5.02, 6.01], [10.4, 10.01, 3.9], [2.72, 6.07, 1.4], [9.97, 7.33, 5.11], [6.43, 3.09, 1.26], [2.99, 0.77, 5.5], [3.08, 10.8, 9.88], [3.79, 3.49, 10.51], [0.11, 3.24, 0.77], [9.51, 7.16, 11.63], [1.5, 2.94, 8.55], [5.55, 7.53, 8.68], [11.64, 1.37, 2.28], [8.73, 8.09, 2.54], [7.12, 6.09, 1.0], [3.71, 10.05, 1.67], [0.6, 1.16, 7.47], [7.12, 8.66, 7.38], [8.9, 7.05, 7.25], [4.12, 3.66, 3.93], [4.95, 11.05, 5.5], [11.15, 9.0, 1.3], [7.26, 4.21, 4.6], [10.84, 5.62, 3.74], [3.53, 9.15, 5.14], [5.55, 5.25, 8.05], [1.78, 3.69, 3.98], [10.09, 0.06, 6.08], [0.13, 8.22, 10.45], [8.73, 4.74, 10.36], [9.67, 2.19, 3.16], [10.2, 3.06, 6.82], [7.19, 8.83, 0.17], [7.18, 5.59, 6.45], [1.65, 2.49, 10.95], [8.35, 11.75, 8.37], [0.05, 4.71, 7.96], [3.27, 5.72, 10.96], [0.48, 6.93, 5.04], [1.84, 1.35, 3.48], [0.76, 4.94, 2.25]]}}, "density": {"method": "It's an input.", "g_per_cm3": 2.55}, "pressure": {"method": "The static pressure at that density, in r²SCAN+rVV10 by our DFT code.", "known_error": "It was within 1.5 GPa of VASP's in 19 films. It depends on the quench, and isn't a prediction of a deposited film's stress.", "gpa": 0.1}, "thermal_conductivity": {"method": "Calculated by the harmonic theory of Allen and Feldman, in r²SCAN+rVV10 without spin, by our plane-wave PAW DFT code. That relaxed the cell's atoms again at its volume, to 0.003 eV/Å, and found its force constants by perturbation theory, at 500 eV and the k-point (¼, ¼, ¼). They were interpolated to 4×4×4 wavevectors. The long-ranged forces of the Born charges are left out in this cell, where the filled and empty levels at that k-point, which may be a defect's, lie within 0.5 eV, and the levels there are smeared by 0.05 eV. A mode's diffusivity sums its couplings to the others by the heat flux, and we gave that sum's delta function a Gaussian's standard deviation of 1.3 meV, which is four spacings of the lower half of the modes. The modes have Bose–Einstein statistics, and the structure is frozen at every temperature. Anharmonicity, the long free paths of sound waves, any electrons' heat and a film's interfaces are left out.", "known_error": "It failed its check, and can read far too low. For 17 films of silicon nitride, silicon and carbon at room temperature, it gave a median 0.7 of the measured value, and 0.4 to 1.0 for eight in ten. It told them apart no better than one constant does. Hydrogenated silicon came out at a third of the measured value, and a bulk diamond-like carbon at under a tenth. Three carbon films read 0.8 to 1.5 at room temperature, and 0.4 to 0.9 at 100 K.", "cautions": ["Some of these results are doubtful; see the notes after them."], "at_300_k_w_per_m_k": 0.778, "along_x_y_and_z_at_300_k_w_per_m_k": [0.805, 0.716, 0.813], "by_temperature_w_per_m_k": {"100 K": 0.41, "150 K": 0.573, "200 K": 0.674, "250 K": 0.737, "300 K": 0.778, "400 K": 0.825, "500 K": 0.85, "600 K": 0.865}, "notes_on_the_results": {"cautions": ["In this cell, halving or doubling the Gaussian changes the value at 100 K by 11%."]}}, "run_times": ["r²SCAN+rVV10 relaxation, perturbation theory and Allen–Feldman sums in our DFT code (103 atoms): 679 s on 16 vCPUs (AMD EPYC)."]}